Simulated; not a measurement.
{"formula": "CeAl2", "space_group": "Fd-3m", "property": "plasma frequency and Fermi velocity", "method": {"name": "r²SCAN", "program": "The DFT code and BoltzTraP2 26.3.1", "known_error": "In our tests on 28 metals, its plasma frequencies missed the measured ones by 13% in the median and were mostly too high, most of all in the magnets Fe and FeSn, at 1.7 and 2.6 times the measured."}, "notes": ["BoltzTraP2 interpolated the bands from 254 irreducible k-points. The sums over the Fermi surface are at 300 K, without spin–orbit coupling. The plasma frequency is Drude's, unscreened. All electrons are taken to have one mean free path λ, which isn't calculated. Correlations that make electrons heavier are left out.", "These are the figures of the magnetic order that is given, and can change much with that order.", "Where Ce's 4f states lie at the Fermi level, their correlation can make the real velocity and plasma frequency far lower.", "The remaining notes are on the crystal's structure and ground state.", "r²SCAN leaves the 4f electron of trivalent Ce at the Fermi level, which can make an insulator a metal. A partly filled 4f shell has several states in r²SCAN, and a calculation can end in one that is up to 0.1 eV per atom above the lowest.", "r²SCAN can give a metal moments that are too large, or that the real one lacks, and can choose the wrong order."], "caution": "The crystal's structure or ground state is in some doubt; see the notes after the results.", "values": {"plasma_frequency_eV": 3.31, "rms_fermi_velocity_1e5_m_per_s": 2.97, "resistivity_times_mean_free_path_1e-16_ohm_m2": 16.5, "spin_polarisation_of_current_percent": -34}, "structure": {"origin_choice": 2, "cell": {"a": 7.99}, "sites": [["Ce", "8a", 0.125, 0.125, 0.125], ["Al", "16d", 0.5, 0.5, 0.5]], "relaxed_in": "r²SCAN", "starting_structure": "a measured one from the Crystallography Open Database"}, "ground_state": {"method": "r²SCAN", "program": "dft", "energy_above_hull_meV_per_atom": 0, "magnetic_order": "ferromagnetic", "kind_of_order_is_decided_in_this_method": false}, "notes_on_the_results": {"notes": ["The mean plasma frequency is 1.90 eV for the majority spin and 2.71 eV for the minority spin, which add in squares. In these sums the two spins have 0.70 and 0.31 states per eV and atom, with root-mean-square velocities of 2.05 and 4.38 × 10⁵ m/s. With one relaxation time, the current's spin polarisation is 34%, in favour of the minority spin.", "The remaining notes are on the crystal's structure and ground state.", "The magnetic order is undecided, since an order that lay near or below parallel spins in rougher runs has no final run on this structure.", "A distortion to a lower symmetry strains the crystal by up to 0.6%, which is averaged out in the structure that is given."]}, "run_times": {"this_property": ["r²SCAN single point with band energies, 3 runs (6 atoms, 9×9×9 k-mesh, spin-polarised): from 26 s (bands at 254 k-points) to 37 s (bands at 320 k-points) on 16 vCPUs (AMD EPYC), summing to 90 s.", "BoltzTraP2, band interpolation and Boltzmann transport, 2 runs (6 atoms, 15 bands): 11 s (95 irreducible k-points) and 12 s (254 irreducible k-points) on 4 vCPUs (AMD EPYC).", "Together these used 26 vCPU-minutes."]}}